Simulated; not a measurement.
{"formula": "NiRh4CuIn2", "space_group": "P4/mmm", "property": "relaxed structure and formation energy", "method": {"name": "r²SCAN", "program": "dft", "known_error": "On magnetic metals in our tests, it missed measured formation enthalpies by 0.08 eV per atom and volumes by 2% on average. Its competing phases and elements may have used any of our builds. Put on one zero, their energies agreed within 0.13 meV per atom in nine of ten, but about one magnetic run in fifty ended in another state."}, "notes": ["A learned potential took the relaxation's first steps, and DFT finished it. No distortion of lower symmetry was looked for, except any that an order of spins or orbitals brings, so the crystal may be unstable against one.", "The hull is built from a list of measured and predicted phases of these elements, in the same method. Most of those were relaxed by a learned potential and then loosely by DFT, which in a few left the potential's cell as it was.", "In our tests the cohesive energies of 22 transition metals missed by 0.4 eV per atom on average, and a compound carries its elements' errors in proportion.", "The states at the Fermi level are averaged over about 0.1 eV.", "A label such as In1 counts that element's sites, in the structure's order.", "Our list of phases has no other structure of this formula, so none was compared.", "r²SCAN can give a metal moments that are too large, or that the real one lacks, and can choose the wrong order."], "values": {"formation_energy_eV_per_atom": -0.211, "energy_above_hull_meV_per_atom": 58, "cohesive_energy_eV_per_atom": 4.6, "band_gap_eV": 0.0, "states_at_fermi_level_per_eV_per_atom": 0.47, "unenhanced_sommerfeld_coefficient_mJ_per_K2_per_mol_of_atoms": 1.11, "density_g_per_cm3": 10.86, "volume_Å3_per_atom": 14.59, "magnetic_order": "ferromagnetic", "kind_of_order_is_decided_in_this_method": true, "net_moment_μB_per_formula_unit": 2.57, "dimensions_of_bonding": 3, "is_polar": false, "nearest_neighbours_Å": {"Ni–Rh": 2.66, "Rh–In": 2.66, "Rh–Cu": 2.68}, "neighbours": {"Ni": "8 Rh at 2.66 Å and 6 In (4 at 3.07 and 2 at 3.09 Å)", "Rh": "2 Ni at 2.66 Å, 4 In (2 at 2.66 and 2 at 2.68 Å), 2 Cu at 2.68 Å and 6 Rh (1 at 3.05, 4 at 3.07 and 1 at 3.13 Å)", "Cu": "8 Rh at 2.68 Å and 6 In (4 at 3.07 and 2 at 3.09 Å)", "In1": "8 Rh at 2.68 Å, 4 Cu at 3.07 Å and 2 Ni at 3.09 Å", "In2": "8 Rh at 2.66 Å, 4 Ni at 3.07 Å and 2 Cu at 3.09 Å"}, "lowest_mixture_of_other_formulas": [{"formula": "Rh6CuIn5", "space_group": "Cmmm", "share_of_atoms": 0.6, "formation_energy_eV_per_atom": -0.448, "structure_is_from": "Alexandria"}, {"formula": "Rh", "share_of_atoms": 0.169}, {"formula": "Ni4Rh", "space_group": "I4/m", "share_of_atoms": 0.156, "formation_energy_eV_per_atom": -0.002, "structure_is_from": "Alexandria"}, {"formula": "Cu", "share_of_atoms": 0.075}], "energy_above_that_mixture_meV_per_atom": 58}, "structure": {"cell": {"a": 4.346, "c": 6.181}, "sites": [["Ni", "1a", 0, 0, 0], ["Rh", "4i", 0, 0.5, 0.247], ["Cu", "1d", 0.5, 0.5, 0.5], ["In", "1b", 0, 0, 0.5], ["In", "1c", 0.5, 0.5, 0]], "relaxed_in": "r²SCAN", "before_relaxation": {"source": "a calculated one from the Open Quantum Materials Database", "space_group": "P4/mmm", "cell": {"a": 4.395, "c": 6.223}, "sites": [["Ni", "1a", 0, 0, 0], ["Rh", "4i", 0, 0.5, 0.2471], ["Cu", "1d", 0.5, 0.5, 0.5], ["In", "1b", 0, 0, 0.5], ["In", "1c", 0.5, 0.5, 0]]}}, "notes_on_the_results": {"notes": ["The formation energy is relative to ferromagnetic fcc Ni, fcc Rh, fcc Cu and tetragonal In."]}, "run_times": {"relaxation_and_ground_state": ["The learned potential PET-OMat, first guess at the structure, which DFT may not use (8 atoms): 14 s on 4 vCPUs (Intel Xeon).", "r²SCAN single point, 11 runs: from 10 s (8 atoms, 72 k-points, spin-polarised) to 35 s (8 atoms, 720 k-points, spin-polarised) on 4 vCPUs (AMD EPYC), summing to 4.0 min.", "r²SCAN single point, 4 runs (spin-polarised): from 20 s (16 atoms, 250 k-points, light settings) to 23 s (16 atoms, 384 k-points) on 16 vCPUs (AMD EPYC), summing to 88 s.", "r²SCAN relaxation, 2 runs (spin-polarised): 12 s (8 atoms, 288 k-points, 6 steps) and 21 s (16 atoms, 243 k-points, 4 steps) on 16 vCPUs (AMD EPYC).", "r²SCAN single point with band energies (8 atoms, 720 k-points, bands at 186 k-points, spin-polarised): 18 s on 16 vCPUs (AMD EPYC).", "Together these used 54 vCPU-minutes."]}}